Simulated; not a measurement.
{"material": "P4/mmm CuAu(001) on I-4 ZnAl₂Se₄(001)", "family": "metals on semiconductors and insulators", "design": {"substrate": "ZnAl2Se4", "film": "CuAu", "fit": 1}, "method": "One abrupt interface between two stoichiometric slabs in vacuum, at 0 K, with the film strained to the substrate. Indices are on the axes of each space group's standard setting. Each crystal was relaxed beforehand in r²SCAN+rVV10 in VASP. The learned potential PET-MAD ranked its faces and endings, and with D3 chose the arrangement, and but for magnetic metals and some other magnets set the film's thinning and inner displacements and each slab's far face, which DFT holds as they are. r²SCAN+rVV10 in our DFT code (PAW, 480 eV, dipole correction) relaxed up to 6 Å on each side of the interface, and the same atoms of each slab alone, for up to three pairs of endings. The values are those of the pair with the highest work of separation less the cost of its two cuts, which is the potential's less what the bare slabs gain in DFT. Band edges are those of the unstrained bulk crystals in HSE06, plus any spin–orbit shift from r²SCAN in VASP, lined up by the atoms' potentials in each slab's middle, and followed to the interface along any field there.", "check_against_measurements": {"summary": "The barriers were compared with published measurements on 249 pairs, whatever face was measured and with a pair's two barriers related by its measured gap, and were 0.45 eV off for electrons and 0.53 for holes (root mean square), with the largest misses on wide gaps. Their differences between two substrates under one metal beat predicting none, though for electrons only narrowly without the gaps of over 5 eV, but those between two metals on one substrate didn't: they were 0.44 eV off against 0.38, though 70% of those measured at 0.2 eV or more had the right sign. The works were compared with those of 62 pairs, mostly from liquid drops on ceramics or glass and then raised by 28% (the median by which the solid metals' calculated surface energies exceed their liquids' measured surface tensions), and were 0.76 J/m² too high on average, most of all on nitrides, SiC and diamond, and their differences were worse than predicting none (1.04 against 0.54 J/m²). The dipole is unchecked. Where two metals' barriers were calculated to differ by 0.65 eV or more, the measured difference was typically a third of that, so a ranking of metals is the calculation's, and may not hold in real contacts. The 25 electron barriers that were calculated at 0.6 eV or less, with 1.5 eV or more for holes, were 0.5 eV too low on average. About a fifth of the library was added after this comparison: most of its magnets, ordered alloys and semimetals, every crystal of over 24 atoms, and those with Pr, Nd or a noble gas. Eleven electron barriers with those metals, seven of them Cr's, were then 0.77 eV off, or 0.43 without Cr on BN, which was 2.2 eV too low. Three more were stopped unfinished.", "properties": {"electron barrier": {"bar": "missed, with an error in a change of substrate of 0.63 eV, against a bar of 0.40 and 1.31 for predicting no change", "least_change_taken_as_resolved": "0.65 eV"}, "hole barrier": {"bar": "missed, with an error in a change of substrate of 0.80 eV, against a bar of 0.40 and 1.71 for predicting no change", "least_change_taken_as_resolved": "0.8 eV"}}, "failed": {"a barrier's change between two metals on one substrate": "an error of 0.44 eV, against a bar of 0.40 and 0.38 for predicting no change", "work of separation": "an error in a change of 1.04 J/m², against a bar of 0.45 and 0.54 for predicting no change"}}, "warnings": ["Nothing tests how far the two crystals would react in time, or whether this interface could be grown. Other faces, endings or oxygen contents can give very different values."], "caution": "Some of these results are doubtful; see the notes after them.", "substrate": {"formula": "ZnAl2Se4", "space_group": "I-4", "face": "(001)", "cells_in_the_ending": 2, "outer_planes_before_relaxing": "Al, Se₄ at 1.3 Å, Zn₂Al₂ at 2.7 Å", "on_the_relaxed_bare_face": "each element's outermost atom lies at a depth of 0.0 Å for Se, 0.7 Å for Al and 1.1 Å for Zn", "hse06_gap_eV": 3.23, "r2scan_rvv10_gap_without_spin_orbit_coupling_eV": 2.89, "spin_orbit_coupling_included": true, "bare_ionisation_energy_eV": 7.05, "bare_electron_affinity_eV": 3.82}, "film": {"formula": "CuAu", "space_group": "P4/mmm", "face": "(001)", "cells_in_the_ending": 1, "outer_planes_before_relaxing": "Cu, Au at 1.7 Å", "on_the_relaxed_bare_face": "each element's outermost atom lies at a depth of 0.0 Å for Cu and 0.7 Å for Au", "note": "The lattice lengths are the unstrained crystal's, and the bare levels the strained film's.", "bare_work_function_eV": 4.71}, "fit": "8 cells of CuAu(001) on 2 of ZnAl₂Se₄(001), with [1-10] along [110], in 61.4 Å² and 120 atoms; the film is strained by −4.4% and −4.4% in the plane and +7.9% along its normal", "values": {"electron_barrier_eV": 1.23, "hole_barrier_eV": 2.0, "work_of_separation_J_per_m2": 1.27, "shortest_distance_across_A": 2.37, "interface_dipole_eV": -0.33}, "standard_errors": {}, "definitions": {"electron_barrier_eV": "The substrate's conduction edge less the Fermi level.", "hole_barrier_eV": "The Fermi level less the substrate's valence edge.", "work_of_separation_J_per_m2": "The energy to part the interface into two relaxed slabs, with the film still strained.", "shortest_distance_across_A": "The shortest distance between an atom of the substrate and one of the film.", "interface_dipole_eV": "How far joining raises the film's levels against the substrate's, from where a common vacuum level puts them."}, "search": ["the learned potential PET-MAD, with D3's dispersion, relaxed 32 placings of 2 pairs of endings, and has a work of separation of 1.38 J/m² for this one", "ZnAl₂Se₄(001) is made neutral by a partly filled outer plane, and ends, before relaxing and in 2 cells of its face, in Al, Se₄ at 1.3 Å, Zn₂Al₂ at 2.7 Å", "CuAu ends, before relaxing and in one cell of its face, in Cu, Au at 1.7 Å"], "other_endings": ["in the same DFT with CuAu ending in Au, Cu at 1.7 Å, which ranks 0.50 J/m² behind: electron barrier 1.99 eV, hole barrier 1.24 eV, dipole −0.73 eV and work of separation 0.78 J/m², with a bare work function of 5.07 eV for CuAu and Au–Al nearest across (its joined cell's furthest atom, of Se, moved 0.39 Å; less sure, for a field in a slab, states deep in a bare slab's gap and a rearranged bare slab)"], "bonding": "shortest distance across 2.37 Å (Cu–Se, the film's atom first); contacts within 1.17 times their covalent radii and 0.7 Å of both atoms' shortest: Cu–Se 9.8 per nm² at 2.37–2.67 Å, Cu–Al 6.5 per nm² at 2.47–2.76 Å, Au–Al 1.6 per nm² at 2.54 Å", "structure": {"cell_A": [[5.543, 5.543, 0.0], [-5.543, 5.543, 0.0], [0.0, 0.0, 48.0]], "symbols": "Al Se Se Se Se Zn Al Zn Al Se Se Se Se Al Al Se Se Se Se Zn Al Zn Al Se Se Se Se Al Al Se Se Se Se Zn Al Zn Al Se Se Se Se Al Al Se Se Se Se Zn Al Zn Al Se Se Se Se Al Au Cu Au Cu Au Cu Au Cu Au Cu Au Cu Au Cu Au Cu Au Cu Au Cu Au Cu Au Cu Au Cu Au Cu Au Cu Au Cu Au Cu Au Cu Au Cu Au Cu Au Cu Au Cu Au Cu Au Cu Au Cu Au Cu Au Cu Au Cu Au Cu Au Cu Au Cu Au Cu", "substrate_atoms": 56, "positions_from_the_learned_potential_A": [[2.77, 5.55, 8.33], [-1.34, 9.72, 7.14], [-4.16, 6.86, 6.8], [-1.39, 4.23, 6.8], [1.33, 6.91, 7.14], [-2.78, 8.0, 8.3], [-5.26, 5.55, 8.33], [-2.77, 3.08, 8.29], [-0.29, 5.53, 8.33], [-4.07, 4.26, 9.97], [-1.29, 1.35, 9.75], [1.29, 4.2, 9.75], [-1.47, 6.83, 9.97], [-0.0, 2.77, 11.25], [-0.0, 8.31, 11.13], [-4.08, 6.91, 12.43], [4.08, 4.17, 12.43], [1.46, 6.91, 12.43], [-1.46, 4.17, 12.43], [-5.54, 5.54, 13.87], [2.77, 2.77, 13.87], [0.0, 5.54, 13.87], [-2.77, 2.77, 13.87], [-1.37, 7.0, 15.3], [1.37, 4.08, 15.3], [-1.37, 1.46, 15.3], [1.37, 9.63, 15.3], [2.77, 5.54, 16.58], [-2.77, 5.54, 16.58], [-1.31, 9.68, 17.86], [1.31, 1.4, 17.86], [-1.31, 4.14, 17.86], [1.31, 6.95, 17.86], [2.77, 2.77, 19.29], [-5.54, 5.54, 19.29], [-2.77, 2.77, 19.29], [0.0, 5.54, 19.29], [-4.14, 4.23, 20.73], [4.14, 6.85, 20.73], [1.4, 4.23, 20.73], [-1.4, 6.85, 20.73], [0.01, 2.76, 21.98], [-0.01, 8.32, 21.99], [-4.14, 6.87, 23.32], [4.02, 4.16, 23.3], [1.54, 6.95, 23.22], [-1.41, 4.2, 23.28], [5.35, 5.64, 24.72], [2.67, 2.78, 24.74], [0.18, 5.51, 24.62], [-2.71, 2.79, 24.7], [-1.18, 7.08, 25.98], [1.21, 3.97, 26.21], [3.82, 6.8, 26.23], [-4.04, 4.31, 26.01], [-2.28, 5.43, 27.35], [0.7, 5.52, 41.2], [-0.69, 6.91, 39.41], [0.7, 5.53, 37.57], [-0.69, 6.91, 35.72], [0.69, 5.53, 33.87], [-0.75, 6.83, 32.01], [0.71, 5.54, 30.11], [-0.41, 7.16, 28.28], [-2.08, 2.75, 41.2], [-3.46, 4.14, 39.41], [-2.07, 2.76, 37.57], [-3.46, 4.14, 35.72], [-2.08, 2.75, 33.87], [-3.41, 4.2, 32.0], [-2.09, 2.75, 30.1], [1.73, 9.21, 28.27], [0.7, 2.75, 41.2], [-0.69, 4.14, 39.41], [0.7, 2.76, 37.57], [-0.69, 4.14, 35.72], [0.69, 2.75, 33.87], [-0.76, 4.21, 31.99], [0.66, 2.78, 30.32], [-0.48, 3.96, 28.21], [-2.08, 8.3, 41.2], [2.08, 4.14, 39.41], [-2.07, 8.3, 37.57], [2.08, 4.14, 35.72], [-2.08, 8.3, 33.87], [2.07, 4.16, 32.04], [-2.07, 8.28, 30.2], [2.21, 4.15, 28.34], [3.47, 5.52, 41.2], [2.08, 6.91, 39.41], [3.47, 5.53, 37.57], [2.08, 6.91, 35.72], [3.47, 5.53, 33.87], [2.11, 6.89, 32.05], [3.48, 5.52, 30.22], [2.2, 6.73, 28.21], [-4.85, 5.52, 41.2], [-0.69, 1.37, 39.41], [-4.85, 5.53, 37.57], [-0.69, 1.37, 35.72], [-4.85, 5.53, 33.87], [-0.7, 1.36, 32.04], [-4.82, 5.51, 30.13], [-0.62, 1.36, 28.33], [-2.08, 5.52, 41.2], [-3.46, 6.91, 39.41], [-2.07, 5.53, 37.57], [-3.46, 6.91, 35.72], [-2.08, 5.53, 33.87], [-3.42, 6.85, 32.0], [-2.06, 5.5, 29.88], [-3.65, 7.15, 28.43], [0.7, 8.3, 41.2], [-0.69, 9.68, 39.41], [0.7, 8.3, 37.57], [-0.69, 9.68, 35.72], [0.69, 8.3, 33.87], [-0.69, 9.7, 32.05], [0.69, 8.27, 30.36], [-0.74, 9.69, 28.4]], "relaxed_positions_A": [[2.77, 5.55, 8.33], [-1.34, 9.72, 7.14], [-4.16, 6.86, 6.8], [-1.39, 4.23, 6.8], [1.33, 6.91, 7.14], [-2.78, 8.0, 8.3], [-5.26, 5.55, 8.33], [-2.77, 3.08, 8.29], [-0.29, 5.53, 8.33], [-4.07, 4.26, 9.97], [-1.29, 1.35, 9.75], [1.29, 4.2, 9.75], [-1.47, 6.83, 9.97], [-0.0, 2.77, 11.25], [-0.0, 8.31, 11.13], [-4.08, 6.91, 12.43], [4.08, 4.17, 12.43], [1.46, 6.91, 12.43], [-1.46, 4.17, 12.43], [-5.54, 5.54, 13.87], [2.77, 2.77, 13.87], [0.0, 5.54, 13.87], [-2.77, 2.77, 13.87], [-1.37, 7.0, 15.3], [1.37, 4.08, 15.3], [-1.37, 1.46, 15.3], [1.37, 9.63, 15.3], [2.77, 5.54, 16.58], [-2.77, 5.54, 16.58], [-1.31, 9.68, 17.86], [1.31, 1.4, 17.86], [-1.31, 4.14, 17.86], [1.31, 6.95, 17.86], [2.77, 2.77, 19.29], [-5.54, 5.54, 19.29], [-2.77, 2.77, 19.29], [0.0, 5.54, 19.29], [-4.14, 4.23, 20.73], [4.14, 6.85, 20.73], [1.4, 4.23, 20.73], [-1.4, 6.85, 20.73], [0.02, 2.76, 22.0], [-0.0, 8.32, 22.02], [-4.1, 6.86, 23.3], [4.03, 4.17, 23.28], [1.56, 6.93, 23.21], [-1.4, 4.2, 23.27], [5.38, 5.63, 24.72], [2.7, 2.77, 24.75], [0.19, 5.5, 24.63], [-2.69, 2.77, 24.7], [-1.14, 7.08, 25.98], [1.24, 3.96, 26.22], [3.85, 6.78, 26.23], [-4.04, 4.27, 26.0], [-2.29, 5.44, 27.34], [0.66, 5.53, 41.24], [-0.72, 6.92, 39.45], [0.66, 5.53, 37.61], [-0.72, 6.92, 35.76], [0.66, 5.53, 33.91], [-0.79, 6.82, 32.03], [0.68, 5.55, 30.11], [-0.43, 7.22, 28.32], [-2.11, 2.76, 41.24], [-3.5, 4.14, 39.45], [-2.11, 2.76, 37.61], [-3.5, 4.15, 35.76], [-2.11, 2.76, 33.91], [-3.42, 4.21, 32.03], [-2.13, 2.76, 30.12], [1.66, 9.23, 28.31], [0.66, 2.76, 41.24], [-0.72, 4.14, 39.45], [0.66, 2.76, 37.61], [-0.72, 4.15, 35.76], [0.66, 2.76, 33.91], [-0.78, 4.21, 32.03], [0.63, 2.78, 30.34], [-0.51, 3.93, 28.23], [-2.11, 8.3, 41.24], [2.05, 4.14, 39.45], [-2.11, 8.3, 37.61], [2.05, 4.15, 35.76], [-2.11, 8.3, 33.91], [2.03, 4.16, 32.07], [-2.11, 8.29, 30.24], [2.18, 4.15, 28.38], [3.43, 5.53, 41.24], [2.05, 6.92, 39.45], [3.44, 5.53, 37.61], [2.05, 6.92, 35.76], [3.43, 5.53, 33.91], [2.09, 6.89, 32.09], [3.44, 5.53, 30.26], [2.17, 6.75, 28.26], [-4.88, 5.53, 41.24], [-0.72, 1.37, 39.45], [-4.88, 5.53, 37.61], [-0.72, 1.37, 35.76], [-4.88, 5.53, 33.91], [-0.73, 1.38, 32.07], [-4.85, 5.52, 30.17], [-0.66, 1.36, 28.38], [-2.11, 5.53, 41.24], [-3.5, 6.92, 39.45], [-2.11, 5.53, 37.61], [-3.5, 6.92, 35.76], [-2.11, 5.53, 33.91], [-3.45, 6.86, 32.05], [-2.08, 5.51, 29.87], [-3.69, 7.15, 28.44], [0.66, 8.3, 41.24], [-0.72, 9.69, 39.45], [0.66, 8.3, 37.61], [-0.72, 9.69, 35.76], [0.66, 8.3, 33.91], [-0.72, 9.72, 32.1], [0.66, 8.27, 30.41], [-0.79, 9.71, 28.47]], "largest_force_eV_per_A": 0.017}, "notes_on_the_results": {"known_limit": "Against measurements of liquid metals on crystals with a gap, this method's works of separation did worse than predicting no change. They are those of ideal, clean faces, and can be many times the measured ones, above all on diamond, SiC and nitrides. Our DFT code often warns that a k-mesh, which is shifted off Γ, lacks the crystal's symmetry. For 107 bulk crystals with that warning, the HSE06 gaps were within 0.1 eV of VASP's. Its effect on the slabs is untested. ", "warnings": ["The slab of ZnAl₂Se₄ carries a field, by which its levels are put 0.19 eV higher at the interface than in its middle. The values are less sure for that.", "Alone, the slab of ZnAl₂Se₄ has states deep in its gap, as a face that isn't fully reconstructed does. Its bare levels, the dipole and the work may therefore be far from a real surface's, and so may the line-up where the crystals hardly bond.", "Alone, the slab of ZnAl₂Se₄ has rearranged, moving an atom of Al by 3.3 Å. Its bare levels are that slab's, and the work is measured against it.", "Alone, the slab of CuAu has rearranged, moving an atom of Au by 1.3 Å. Its bare levels are that slab's, and the work is measured against it.", "The calculated cell of CuAu differs in shape from its measured one by over 5%, so the fit and the strains may not be the real crystal's."]}, "run_times": ["structure search with the learned potential PET-MAD and D3 (120 atoms): 299 s on 16 vCPUs (AMD EPYC).", "r²SCAN+rVV10 potentials and edges of a bulk crystal in our DFT code (7 atoms): 7 s on 16 vCPUs (AMD EPYC).", "HSE06 band edges of a bulk crystal in our DFT code (7 atoms): 12 s on 16 vCPUs (AMD EPYC).", "r²SCAN+rVV10 relaxation of a slab in our DFT code, 5 runs (56 to 120 atoms): 34 to 404 s each on 16 vCPUs (AMD EPYC, Intel Xeon).", "r²SCAN+rVV10 single point of a slab in our DFT code, 5 runs (56 to 120 atoms): 33 to 430 s each on 16 vCPUs (AMD EPYC, Intel Xeon)."]}